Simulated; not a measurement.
{"formula": "EuYAuTe3", "space_group": "Cmcm", "property": "Bader charges", "method": {"name": "r²SCAN+rVV10, with Bader's analysis of the density", "program": "our DFT code", "known_error": "In our tests on over 100 crystals, our DFT code's and VASP's mean charges of an element differed by 0.01 e in the median, and by about 0.3 e at most, in perchlorates, where our DFT code's match a calculation with all the electrons."}, "notes": ["Sites are numbered by element in the order of the structure's list, and are given only where an element's atoms differ by 0.05 e or more.", "A Bader charge is not an oxidation state: in a salt it's usually smaller, and in an alloy it also counts how the atoms share the space.", "Our own script averages the atoms' charges, and gives any maximum of the density on a bond between two like atoms of a non-metal or metalloid to those atoms.", "The values leave out spin–orbit coupling.", "The remaining notes are on the crystal's structure and ground state.", "r²SCAN can make the volume of a compound of divalent Eu 5% too small.", "r²SCAN puts europium's filled 4f states too high, so the real gap may be much wider than r²SCAN's.", "The ground state's two gaps alone don't show whether spin–orbit coupling has inverted the bands.", "With spin–orbit coupling a gap in r²SCAN+rVV10 is usually too narrow, unless the bands are inverted, so it needn't be nearer the real one than the gap without.", "r²SCAN+rVV10 can choose the wrong magnetic order, or give one to a crystal that really has none."], "caution": "The crystal's structure or ground state is in some doubt; see the notes after the results.", "values": {"mean_charges_e": {"Eu": 1.42, "Y": 1.85, "Au": -0.48, "Te": -0.93}, "charges_of_unlike_sites_e": {"Te1": -0.86, "Te2": -0.97}, "mean_basin_volumes_Å3": {"Eu": 21.9, "Y": 16.1, "Au": 25.4, "Te": 37.7}}, "structure": {"cell": {"a": 4.321, "b": 14.478, "c": 11.292}, "sites": [["Eu", "4c", 0, 0.2342, 0.25], ["Y", "4a", 0, 0, 0], ["Au", "4c", 0, 0.5323, 0.25], ["Te", "4c", 0, 0.9085, 0.25], ["Te", "8f", 0, 0.3536, 0.5559]], "relaxed_in": "r²SCAN+rVV10", "starting_structure": "a calculated one from the Alexandria database"}, "ground_state": {"method": "r²SCAN+rVV10", "program": "our DFT code", "energy_above_hull_meV_per_atom": 14, "magnetic_order": "ferromagnetic", "kind_of_order_is_decided_in_this_method": false}, "notes_on_the_results": {"notes": ["The remaining notes are on the crystal's structure and ground state.", "The magnetic order is undecided, since the lowest states are too close to rank with confidence.", "The gap depends on the order: in r²SCAN+rVV10 and on the same k-points, another state, with opposed spins and no net moment, has a gap that is 0.13 eV wider."]}, "run_times": {"this_property": ["Our DFT code, r²SCAN+rVV10 single point with Bader charges (12 atoms, 120 k-points, spin-polarised): 59 s on 16 vCPUs (Intel Xeon)."]}}